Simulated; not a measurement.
{"series": "Water molecules in amorphous Ga–Zn oxide (Ga:Zn = 1:5)", "what_changes": "the site", "about": "These values are gathered from the members' own records, and the series may have further members that aren't given here. A pair of members is compared in the methods that have both. The methods disagree on it if two put it in opposite orders, each by more than any stated margin, and it's otherwise too close to tell if one is within that margin. Signs are counted likewise. A percentage is null where the mean size is within the margin. Agreement between methods doesn't show that they're right.", "quantities": [{"quantity": "the formation energy at charge 0, as two hydroxyls, in eV", "methods_and_checks": ["Plane-wave PAW DFT in our DFT code, in periodic amorphous cells of about 72 metal atoms that a learned potential quenched and r²SCAN relaxed. r²SCAN found the structures, and the hybrids are single points there. DD-PBE0 has 1/ε∞ of exact exchange, and HISS is a double range-separated hybrid. Each site is an O that was chosen beside its cell's widest void. \"HSE06, relaxed\" is no single point, but has each structure converged again in HSE06. At each charge DFT relaxed starting structures about the site. Where a first round of those gave a form of the wanted sort, with an even number of electrons, a learned potential proposed more. The lowest form of that sort was taken, which needn't be the lowest in the cell. Where hops were searched, it then settled, step by step, into any lower minimum that it reaches with its charge kept, either over less than 0.2 eV or, if that minimum is no hop away, by a way no higher than its lowest hop. The film wasn't annealed about it. Only the neutral molecule was searched, whole or split into two hydroxyls. For those, each H in turn was also tried on every O within 6 Å of the chosen one, so they needn't be neighbours. The first starts lay within about 3.5 Å of the chosen O, and were followed wherever they relaxed to. No dispersion correction was added, which would lower a molecule's energy in the film. Its turning and rattling are treated as harmonic vibrations, which is crude in a wide void. A formation energy counts from the free molecule at rest. A site that has no such form, as one that traps nothing, has no value. At 30 sites of ten such defects in three compositions, r²SCAN's search was repeated with up to twice the starts and other random shakes. Of their 55 forms, 51 kept their energy within 0.05 eV. The other four differed by 0.3 to 0.5 eV (20 to 35% of r²SCAN's mean gap), two each way, so a search can miss a lower form. In cells four times as large, relaxed again in r²SCAN at the lower cutoff and with no new search, 55 formation energies moved by 0.13 eV, and 39 levels by 0.12 (root mean squares; both about 9% of that gap). Those of charged added O, of two holes and of two trapped electrons moved by up to 0.5. At the same structures, 16 r²SCAN levels differed in VASP by 0.04 eV, and 47 formation energies by 0.08 (root mean squares; 3 and 6% of that gap). No energy or level of this defect in an amorphous film was compared with a measurement, so those and their trends with composition are unchecked. In crystals, the enthalpies of making Zn(OH)₂, GaOOH and In(OH)₃ from their metals' oxides and water vapour were compared with measured ones, at 298 K and with r²SCAN's harmonic modes. HSE06's were 20% off (0.14 eV for each H₂O; a root mean square), within our bar of 0.2 eV, DD-PBE0's 19%, HISS's 18% and r²SCAN's 6%. HSE06's changes between metals were off by 97% of the measured changes (0.2 eV), which misses our bar of 50%, mostly as it binds GaOOH's water too weakly. The other hybrids' were about as far off, and r²SCAN's by 25%."], "members": [{"member": "cell 1, site 116", "r²SCAN": -1.6, "HSE06": -1.37, "DD-PBE0": -1.42, "HISS": -1.56, "HSE06, relaxed": -1.37}, {"member": "cell 2, site 92", "r²SCAN": -1.97, "HSE06": -1.73, "DD-PBE0": -1.8, "HISS": -2.0, "HSE06, relaxed": -1.73}, {"member": "cell 3, site 72", "r²SCAN": -1.02, "HSE06": -0.73, "DD-PBE0": -0.76, "HISS": -0.86, "HSE06, relaxed": -0.73}, {"member": "cell 4, site 113", "r²SCAN": -1.65, "HSE06": -1.34, "DD-PBE0": -1.36, "HISS": -1.38, "HSE06, relaxed": -1.32}, {"member": "cell 5, site 83", "r²SCAN": -1.38, "HSE06": -1.07, "DD-PBE0": -1.12, "HISS": -1.22, "HSE06, relaxed": -1.07}, {"member": "cell 6, site 84", "note": "Its defect led to a lower form of the cell.", "r²SCAN": -1.81, "HSE06": -1.54, "DD-PBE0": -1.59, "HISS": -1.67, "HSE06, relaxed": -1.54}, {"member": "cell 7, site 133", "r²SCAN": -1.57, "HSE06": -1.3, "DD-PBE0": -1.36, "HISS": -1.46, "HSE06, relaxed": -1.29}], "agreement": {"margin": 0.05, "all methods": {"on_each_member's_sign": {"agree": 7, "disagree": 0}, "on_each_pair's_order": {"agree": 18, "disagree": 1, "too_close_to_tell": 2}}, "HSE06 against r²SCAN": {"on_each_member's_sign": {"agree": 7, "disagree": 0}, "on_each_pair's_order": {"agree": 18, "disagree": 0, "too_close_to_tell": 3}, "mean_difference": 0.274, "mean_absolute_difference_as_percent_of_the_mean_size": 17.5, "mean_absolute_difference_in_changes_between_members_as_percent_of_their_mean_size": 10.6}, "DD-PBE0 against r²SCAN": {"on_each_member's_sign": {"agree": 7, "disagree": 0}, "on_each_pair's_order": {"agree": 18, "disagree": 0, "too_close_to_tell": 3}, "mean_difference": 0.227, "mean_absolute_difference_as_percent_of_the_mean_size": 14.5, "mean_absolute_difference_in_changes_between_members_as_percent_of_their_mean_size": 15.0}, "HISS against r²SCAN": {"on_each_member's_sign": {"agree": 7, "disagree": 0}, "on_each_pair's_order": {"agree": 18, "disagree": 1, "too_close_to_tell": 2}, "mean_difference": 0.121, "mean_absolute_difference_as_percent_of_the_mean_size": 8.3, "mean_absolute_difference_in_changes_between_members_as_percent_of_their_mean_size": 31.4}, "HSE06, relaxed against r²SCAN": {"on_each_member's_sign": {"agree": 7, "disagree": 0}, "on_each_pair's_order": {"agree": 18, "disagree": 0, "too_close_to_tell": 3}, "mean_difference": 0.279, "mean_absolute_difference_as_percent_of_the_mean_size": 17.7, "mean_absolute_difference_in_changes_between_members_as_percent_of_their_mean_size": 12.1}}}, {"quantity": "the formation energy at charge 0, as a whole molecule, in eV", "methods_and_checks": ["Plane-wave PAW DFT in our DFT code, in periodic amorphous cells of about 72 metal atoms that a learned potential quenched and r²SCAN relaxed. r²SCAN found the structures, and the hybrids are single points there. DD-PBE0 has 1/ε∞ of exact exchange, and HISS is a double range-separated hybrid. Each site is an O that was chosen beside its cell's widest void. \"HSE06, relaxed\" is no single point, but has each structure converged again in HSE06. At each charge DFT relaxed starting structures about the site. Where a first round of those gave a form of the wanted sort, with an even number of electrons, a learned potential proposed more. The lowest form of that sort was taken, which needn't be the lowest in the cell. Where hops were searched, it then settled, step by step, into any lower minimum that it reaches with its charge kept, either over less than 0.2 eV or, if that minimum is no hop away, by a way no higher than its lowest hop. The film wasn't annealed about it. Only the neutral molecule was searched, whole or split into two hydroxyls. For those, each H in turn was also tried on every O within 6 Å of the chosen one, so they needn't be neighbours. The first starts lay within about 3.5 Å of the chosen O, and were followed wherever they relaxed to. No dispersion correction was added, which would lower a molecule's energy in the film. Its turning and rattling are treated as harmonic vibrations, which is crude in a wide void. A formation energy counts from the free molecule at rest. A site that has no such form, as one that traps nothing, has no value. At 30 sites of ten such defects in three compositions, r²SCAN's search was repeated with up to twice the starts and other random shakes. Of their 55 forms, 51 kept their energy within 0.05 eV. The other four differed by 0.3 to 0.5 eV (20 to 35% of r²SCAN's mean gap), two each way, so a search can miss a lower form. In cells four times as large, relaxed again in r²SCAN at the lower cutoff and with no new search, 55 formation energies moved by 0.13 eV, and 39 levels by 0.12 (root mean squares; both about 9% of that gap). Those of charged added O, of two holes and of two trapped electrons moved by up to 0.5. At the same structures, 16 r²SCAN levels differed in VASP by 0.04 eV, and 47 formation energies by 0.08 (root mean squares; 3 and 6% of that gap). No energy or level of this defect in an amorphous film was compared with a measurement, so those and their trends with composition are unchecked. In crystals, the enthalpies of making Zn(OH)₂, GaOOH and In(OH)₃ from their metals' oxides and water vapour were compared with measured ones, at 298 K and with r²SCAN's harmonic modes. HSE06's were 20% off (0.14 eV for each H₂O; a root mean square), within our bar of 0.2 eV, DD-PBE0's 19%, HISS's 18% and r²SCAN's 6%. HSE06's changes between metals were off by 97% of the measured changes (0.2 eV), which misses our bar of 50%, mostly as it binds GaOOH's water too weakly. The other hybrids' were about as far off, and r²SCAN's by 25%."], "members": [{"member": "cell 1, site 116", "r²SCAN": -0.82, "HSE06": -0.51, "DD-PBE0": -0.54, "HISS": -0.57}, {"member": "cell 2, site 92", "r²SCAN": -0.63, "HSE06": -0.29, "DD-PBE0": -0.33, "HISS": -0.4, "HSE06, relaxed": -0.29}, {"member": "cell 3, site 72", "r²SCAN": -0.98, "HSE06": -0.68, "DD-PBE0": -0.69, "HISS": -0.74, "HSE06, relaxed": -0.68}, {"member": "cell 4, site 113", "r²SCAN": -1.15, "HSE06": -0.81, "DD-PBE0": -0.81, "HISS": -0.83, "HSE06, relaxed": -0.79}, {"member": "cell 5, site 83", "r²SCAN": -1.0, "HSE06": -0.69, "DD-PBE0": -0.74, "HISS": -0.83, "HSE06, relaxed": -0.69}, {"member": "cell 6, site 84", "note": "Its defect led to a lower form of the cell.", "r²SCAN": -1.09, "HSE06": -0.78, "DD-PBE0": -0.82, "HISS": -0.94, "HSE06, relaxed": -0.78}, {"member": "cell 7, site 133", "r²SCAN": -0.45, "HSE06": -0.13, "DD-PBE0": -0.16, "HISS": -0.23, "HSE06, relaxed": -0.14}], "agreement": {"margin": 0.05, "all methods": {"on_each_member's_sign": {"agree": 7, "disagree": 0}, "on_each_pair's_order": {"agree": 18, "disagree": 1, "too_close_to_tell": 2}}, "HSE06 against r²SCAN": {"on_each_member's_sign": {"agree": 7, "disagree": 0}, "on_each_pair's_order": {"agree": 19, "disagree": 0, "too_close_to_tell": 2}, "mean_difference": 0.319, "mean_absolute_difference_as_percent_of_the_mean_size": 36.4, "mean_absolute_difference_in_changes_between_members_as_percent_of_their_mean_size": 5.9}, "DD-PBE0 against r²SCAN": {"on_each_member's_sign": {"agree": 7, "disagree": 0}, "on_each_pair's_order": {"agree": 19, "disagree": 0, "too_close_to_tell": 2}, "mean_difference": 0.29, "mean_absolute_difference_as_percent_of_the_mean_size": 33.2, "mean_absolute_difference_in_changes_between_members_as_percent_of_their_mean_size": 9.7}, "HISS against r²SCAN": {"on_each_member's_sign": {"agree": 7, "disagree": 0}, "on_each_pair's_order": {"agree": 18, "disagree": 1, "too_close_to_tell": 2}, "mean_difference": 0.226, "mean_absolute_difference_as_percent_of_the_mean_size": 25.8, "mean_absolute_difference_in_changes_between_members_as_percent_of_their_mean_size": 21.6}, "HSE06, relaxed against r²SCAN": {"on_each_member's_sign": {"agree": 6, "disagree": 0}, "on_each_pair's_order": {"agree": 13, "disagree": 0, "too_close_to_tell": 2}, "mean_difference": 0.322, "mean_absolute_difference_as_percent_of_the_mean_size": 36.4, "mean_absolute_difference_in_changes_between_members_as_percent_of_their_mean_size": 8.0}}}, {"quantity": "the energy of the lowest two hydroxyls over the lowest whole molecule's, in eV", "methods_and_checks": ["Plane-wave PAW DFT in our DFT code, in periodic amorphous cells of about 72 metal atoms that a learned potential quenched and r²SCAN relaxed. r²SCAN found the structures, and the hybrids are single points there. DD-PBE0 has 1/ε∞ of exact exchange, and HISS is a double range-separated hybrid. Each site is an O that was chosen beside its cell's widest void. \"HSE06, relaxed\" is no single point, but has each structure converged again in HSE06. At each charge DFT relaxed starting structures about the site. Where a first round of those gave a form of the wanted sort, with an even number of electrons, a learned potential proposed more. The lowest form of that sort was taken, which needn't be the lowest in the cell. Where hops were searched, it then settled, step by step, into any lower minimum that it reaches with its charge kept, either over less than 0.2 eV or, if that minimum is no hop away, by a way no higher than its lowest hop. The film wasn't annealed about it. Only the neutral molecule was searched, whole or split into two hydroxyls. For those, each H in turn was also tried on every O within 6 Å of the chosen one, so they needn't be neighbours. The first starts lay within about 3.5 Å of the chosen O, and were followed wherever they relaxed to. No dispersion correction was added, which would lower a molecule's energy in the film. Its turning and rattling are treated as harmonic vibrations, which is crude in a wide void. A formation energy counts from the free molecule at rest. A site that has no such form, as one that traps nothing, has no value. At 30 sites of ten such defects in three compositions, r²SCAN's search was repeated with up to twice the starts and other random shakes. Of their 55 forms, 51 kept their energy within 0.05 eV. The other four differed by 0.3 to 0.5 eV (20 to 35% of r²SCAN's mean gap), two each way, so a search can miss a lower form. In cells four times as large, relaxed again in r²SCAN at the lower cutoff and with no new search, 55 formation energies moved by 0.13 eV, and 39 levels by 0.12 (root mean squares; both about 9% of that gap). Those of charged added O, of two holes and of two trapped electrons moved by up to 0.5. At the same structures, 16 r²SCAN levels differed in VASP by 0.04 eV, and 47 formation energies by 0.08 (root mean squares; 3 and 6% of that gap). No energy or level of this defect in an amorphous film was compared with a measurement, so those and their trends with composition are unchecked. In crystals, the enthalpies of making Zn(OH)₂, GaOOH and In(OH)₃ from their metals' oxides and water vapour were compared with measured ones, at 298 K and with r²SCAN's harmonic modes. HSE06's were 20% off (0.14 eV for each H₂O; a root mean square), within our bar of 0.2 eV, DD-PBE0's 19%, HISS's 18% and r²SCAN's 6%. HSE06's changes between metals were off by 97% of the measured changes (0.2 eV), which misses our bar of 50%, mostly as it binds GaOOH's water too weakly. The other hybrids' were about as far off, and r²SCAN's by 25%."], "members": [{"member": "cell 1, site 116", "r²SCAN": -0.78, "HSE06": -0.86, "DD-PBE0": -0.88, "HISS": -0.99}, {"member": "cell 2, site 92", "r²SCAN": -1.34, "HSE06": -1.44, "DD-PBE0": -1.48, "HISS": -1.6, "HSE06, relaxed": -1.44}, {"member": "cell 3, site 72", "r²SCAN": -0.04, "HSE06": -0.05, "DD-PBE0": -0.06, "HISS": -0.12, "HSE06, relaxed": -0.05}, {"member": "cell 4, site 113", "r²SCAN": -0.5, "HSE06": -0.53, "DD-PBE0": -0.55, "HISS": -0.56, "HSE06, relaxed": -0.53}, {"member": "cell 5, site 83", "r²SCAN": -0.38, "HSE06": -0.37, "DD-PBE0": -0.38, "HISS": -0.4, "HSE06, relaxed": -0.38}, {"member": "cell 6, site 84", "note": "Its defect led to a lower form of the cell.", "r²SCAN": -0.72, "HSE06": -0.76, "DD-PBE0": -0.77, "HISS": -0.74, "HSE06, relaxed": -0.76}, {"member": "cell 7, site 133", "r²SCAN": -1.12, "HSE06": -1.17, "DD-PBE0": -1.2, "HISS": -1.23, "HSE06, relaxed": -1.16}], "agreement": {"margin": 0.05, "all methods": {"on_each_member's_sign": {"agree": 6, "disagree": 0, "too_close_to_tell": 1}, "on_each_pair's_order": {"agree": 21, "disagree": 0}}, "HSE06 against r²SCAN": {"on_each_member's_sign": {"agree": 6, "disagree": 0, "too_close_to_tell": 1}, "on_each_pair's_order": {"agree": 21, "disagree": 0}, "mean_difference": -0.0429, "mean_absolute_difference_as_percent_of_the_mean_size": 6.6, "mean_absolute_difference_in_changes_between_members_as_percent_of_their_mean_size": 8.7}, "DD-PBE0 against r²SCAN": {"on_each_member's_sign": {"agree": 6, "disagree": 0, "too_close_to_tell": 1}, "on_each_pair's_order": {"agree": 21, "disagree": 0}, "mean_difference": -0.0629, "mean_absolute_difference_as_percent_of_the_mean_size": 9.0, "mean_absolute_difference_in_changes_between_members_as_percent_of_their_mean_size": 10.8}, "HISS against r²SCAN": {"on_each_member's_sign": {"agree": 6, "disagree": 0, "too_close_to_tell": 1}, "on_each_pair's_order": {"agree": 21, "disagree": 0}, "mean_difference": -0.109, "mean_absolute_difference_as_percent_of_the_mean_size": 15.6, "mean_absolute_difference_in_changes_between_members_as_percent_of_their_mean_size": 20.3}, "HSE06, relaxed against r²SCAN": {"on_each_member's_sign": {"agree": 5, "disagree": 0, "too_close_to_tell": 1}, "on_each_pair's_order": {"agree": 15, "disagree": 0}, "mean_difference": -0.0367, "mean_absolute_difference_as_percent_of_the_mean_size": 5.4, "mean_absolute_difference_in_changes_between_members_as_percent_of_their_mean_size": 6.7}}}]}